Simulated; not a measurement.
{"formula": "Cs3Y2ScSe6", "space_group": "C2/m", "property": "effective masses", "method": {"name": "r²SCAN+rVV10 without spin–orbit coupling or phonons, as the bare bands' conductivity masses, averaged over each edge's carriers at 300 K", "program": "The DFT code and BoltzTraP2 26.3.1", "known_error": "In our tests against HSE06 with spin–orbit coupling, r²SCAN's mean masses were 8% off for the electrons of 12 semiconductors and 13% off for the holes of nine, which were mostly too light."}, "notes": ["A carrier's mass is the harmonic mean over directions.", "The distance to the next band is the least at one k-point, among the states within 0.1 eV of the edge.", "Coordinates of k are in the reciprocal axes of the conventional cell.", "The remaining notes are on the crystal's structure and ground state.", "The gap in r²SCAN+rVV10 is typically 20 to 30% too narrow, by our tests."], "structure": {"cell": {"a": 7.186, "b": 12.448, "c": 8.627, "beta": 106.12}, "sites": [["Cs", "2a", 0, 0, 0], ["Cs", "4g", 0, 0.3302, 0], ["Y", "4h", 0, 0.1664, 0.5], ["Sc", "2d", 0, 0.5, 0.5], ["Se", "4i", 0.2402, 0, 0.6849], ["Se", "8j", 0.2219, 0.3393, 0.6834]], "relaxed_in": "r²SCAN+rVV10", "starting_structure": "a calculated one from the Alexandria database"}, "values": {"electron_mass_mₑ": 0.53, "electron_masses_by_direction_mₑ": {"at 3° from the normal to the ab plane": 0.65, "across that direction": 0.49}, "electron_density_of_states_mass_mₑ": 1.3, "effective_density_of_conduction_states_at_300_K_per_cm3": 3.7e+19, "conduction_bottom_at": "zone-boundary point k = (0, 1, 0)", "distance_to_the_next_conduction_band_eV": 0.37, "hole_mass_mₑ": 0.76, "hole_masses_by_direction_mₑ": {"along a": 0.54, "along b": 0.54, "normal to the ab plane": 4.3}, "hole_density_of_states_mass_mₑ": 1.4, "effective_density_of_valence_states_at_300_K_per_cm3": 4.3e+19, "valence_top_at": "Γ", "distance_to_the_next_valence_band_eV": 0.0}, "ground_state": {"method": "r²SCAN+rVV10", "program": "dft", "energy_above_hull_meV_per_atom": 7, "magnetic_order": "none"}, "notes_on_the_results": {"notes": ["Two bands meet at the valence top, to within 5 meV."]}, "run_times": {"this_property": ["r²SCAN+rVV10 single point with band energies, 6 runs (12 atoms, 30 k-points): from 10 s (bands at 26 k-points) to 33 s (bands at 262 k-points) on 16 vCPUs, summing to 95 s.", "BoltzTraP2, band interpolation and Boltzmann transport (12 atoms, 6 bands, 598 irreducible k-points): 43 s on 4 vCPUs (AMD EPYC).", "Together these used 28 vCPU-minutes."]}}